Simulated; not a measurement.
{"material": "amorphous Dy₀.₈Si₀.₂O₁.₆ on GaN", "family": "amorphous insulators on GaN and silicon carbide", "design": {"channel": "GaN", "host": "Dy", "guest": "Si", "share": 0.2, "nitrogen": 0}, "what": "one periodic stack of amorphous Dy₀.₈Si₀.₂O₁.₆ and GaN(0001), with two interfaces", "formula": "Dy32Ga120H18N120O73Si8", "method": "Quenched from the melt with the learned potential PET-MAD, and partly relaxed in r²SCAN (our DFT code) with the channel's inner planes held. The barriers use this stack's line-up, HSE06 edges for the channel, and dielectric-dependent PBE0 edges for the vibrating glass. The channel is two mirrored halves, whose backs are capped with hydrogen and face each other across a gap.", "check_against_measurements": {"summary": "Barriers for holes were compared with 18 photoemission values from three groups, mostly of simple oxides on GaN. A change of insulator within one group's values was 0.63 eV off, against 1.03 eV for predicting no change, but among the metal oxides alone it was hardly better than predicting no change. Barriers for electrons failed the same check (1.6 eV off, no better than no change), and oxynitrides, the interface's own dipole and the other properties are unchecked.", "properties": {"barrier for holes": {"bar": "missed, with an error in a change of 0.63 eV, where 0.5 was allowed and predicting no change gives 1.03", "least_change_taken_as_resolved": "0.65 eV"}}, "failed": {"barrier for electrons": "an error in a change of 1.63 eV, against a bar of 0.50 and 1.60 for predicting no change"}}, "known_limit": "Against 12 measured cases on GaN and SiC, ten of this method's conduction edges were within about 0.8 eV, as often high as low. MgO's was about 3 eV too low, and that of an oxide of Al and Ti 1.5 eV too high. So a change in the barrier for electrons between insulators was no better than predicting none. Where our DFT code holds a lanthanide's 4f shell in the core, it uses pslibrary's PAW files with an added f projector. That projector was set by agreement with VASP, so a repeat in VASP isn't wholly independent.", "caveats": ["The learned potential treated Dy as Y. DFT has Dy with its 4f shell in the core, so the edges leave out any 4f levels.", "By our own rule, a cell is partly crystallised if its cations' strongest Bragg peak is over half a perfect crystal's. Glassy ones have 0.15 to 0.4 of it, and some lie between.", "The hybrid's gaps of these glasses can miss those of real films by about 2 eV either way. Silica's is 9.9 eV against a measured 8.9 (Afanas'ev and Stesmans, 2000), and MgO's barriers on GaN are 2.3 eV for holes and 0.1 for electrons, against a measured 1.2 and 2.8 (Supardan and colleagues, 2019)."], "quench_ps": 13.8, "partly_crystallised": false, "strongest_bragg_peak_of_the_cations": 0.247, "barriers_ev": {"electrons": 2.133, "holes": 0.834}, "r2scan_gap_at_one_k_point_ev": 2.145, "largest_force_left_ev_angstrom": 0.327, "structure_from_learned_potential": {"lattice_angstrom": [[9.567, 5.524, 0.0], [-9.567, 5.524, 0.0], [0.0, 0.0, 45.898]], "sites_fractional": [["Ga", 0.9988, 0.5022, 0.611], ["Ga", 0.1619, 0.8321, 0.6124], ["Ga", 0.9963, 0.0032, 0.6113], ["Ga", 0.17, 0.3341, 0.6129], ["Ga", 0.3297, 0.6677, 0.6107], ["Ga", 0.336, 0.1697, 0.6097], ["Ga", 0.4978, 0.5014, 0.6094], ["Ga", 0.6592, 0.8343, 0.6119], ["Ga", 0.493, 1.0, 0.6116], ["Ga", 0.664, 0.3347, 0.6092], ["Ga", 0.8316, 0.6682, 0.6142], ["Ga", 0.8318, 0.1733, 0.6105], ["N", 0.1615, 0.6672, 0.5975], ["N", 0.327, 0.9977, 0.597], ["N", 0.1659, 0.1678, 0.5973], ["N", 0.3305, 0.5018, 0.5968], ["N", 0.4955, 0.835, 0.5971], ["N", 0.5006, 0.3356, 0.5958], ["N", 0.6679, 0.6714, 0.598], ["N", 0.8284, 0.0033, 0.5984], ["N", 0.6625, 0.1657, 0.597], ["N", 0.8332, 0.5032, 0.5978], ["N", 0.9956, 0.8343, 0.5983], ["N", 0.0025, 0.3368, 0.5982], ["Ga", 0.1661, 0.6671, 0.5548], ["Ga", 0.3323, 0.9991, 0.5547], ["Ga", 0.1665, 0.167, 0.5549], ["Ga", 0.3326, 0.5, 0.5546], ["Ga", 0.4996, 0.8336, 0.5548], ["Ga", 0.5, 0.3335, 0.5538], ["Ga", 0.6678, 0.6678, 0.5552], ["Ga", 0.8325, 0.0001, 0.5551], ["Ga", 0.6658, 0.1658, 0.5545], ["Ga", 0.8338, 0.5013, 0.5549], ["Ga", 0.9993, 0.8331, 0.5555], ["Ga", 0.0011, 0.3341, 0.555], ["N", 0.0, 0.5, 0.5408], ["N", 0.1667, 0.8333, 0.5408], ["N", 0.0, 0.0, 0.5408], ["N", 0.1667, 0.3333, 0.5408], ["N", 0.3333, 0.6667, 0.5408], ["N", 0.3333, 0.1667, 0.5408], ["N", 0.5, 0.5, 0.5408], ["N", 0.6667, 0.8333, 0.5408], ["N", 0.5, 0.0, 0.5408], ["N", 0.6667, 0.3333, 0.5408], ["N", 0.8333, 0.6667, 0.5408], ["N", 0.8333, 0.1667, 0.5408], ["Ga", 0.0, 0.5, 0.4981], ["Ga", 0.1667, 0.8333, 0.4981], ["Ga", 0.0, 0.0, 0.4981], ["Ga", 0.1667, 0.3333, 0.4981], ["Ga", 0.3333, 0.6667, 0.4981], ["Ga", 0.3333, 0.1667, 0.4981], ["Ga", 0.5, 0.5, 0.4981], ["Ga", 0.6667, 0.8333, 0.4981], ["Ga", 0.5, 0.0, 0.4981], ["Ga", 0.6667, 0.3333, 0.4981], ["Ga", 0.8333, 0.6667, 0.4981], ["Ga", 0.8333, 0.1667, 0.4981], ["N", 0.1667, 0.6667, 0.4842], ["N", 0.3333, 1.0, 0.4842], ["N", 0.1667, 0.1667, 0.4842], ["N", 0.3333, 0.5, 0.4842], ["N", 0.5, 0.8333, 0.4842], ["N", 0.5, 0.3333, 0.4842], ["N", 0.6667, 0.6667, 0.4842], ["N", 0.8333, 1.0, 0.4842], ["N", 0.6667, 0.1667, 0.4842], ["N", 0.8333, 0.5, 0.4842], ["N", 0.0, 0.8333, 0.4842], ["N", 1.0, 0.3333, 0.4842], ["Ga", 0.1667, 0.6667, 0.4415], ["Ga", 0.3333, 1.0, 0.4415], ["Ga", 0.1667, 0.1667, 0.4415], ["Ga", 0.3333, 0.5, 0.4415], ["Ga", 0.5, 0.8333, 0.4415], ["Ga", 0.5, 0.3333, 0.4415], ["Ga", 0.6667, 0.6667, 0.4415], ["Ga", 0.8333, 1.0, 0.4415], ["Ga", 0.6667, 0.1667, 0.4415], ["Ga", 0.8333, 0.5, 0.4415], ["Ga", 0.0, 0.8333, 0.4415], ["Ga", 1.0, 0.3333, 0.4415], ["N", 0.0, 0.5, 0.4276], ["N", 0.1667, 0.8333, 0.4276], ["N", 0.0, 0.0, 0.4276], ["N", 0.1667, 0.3333, 0.4276], ["N", 0.3333, 0.6667, 0.4276], ["N", 0.3333, 0.1667, 0.4276], ["N", 0.5, 0.5, 0.4276], ["N", 0.6667, 0.8333, 0.4276], ["N", 0.5, 0.0, 0.4276], ["N", 0.6667, 0.3333, 0.4276], ["N", 0.8333, 0.6667, 0.4276], ["N", 0.8333, 0.1667, 0.4276], ["Ga", 0.0, 0.5, 0.385], ["Ga", 0.1667, 0.8333, 0.385], ["Ga", 0.0, 0.0, 0.385], ["Ga", 0.1667, 0.3333, 0.385], ["Ga", 0.3333, 0.6667, 0.385], ["Ga", 0.3333, 0.1667, 0.385], ["Ga", 0.5, 0.5, 0.385], ["Ga", 0.6667, 0.8333, 0.385], ["Ga", 0.5, 0.0, 0.385], ["Ga", 0.6667, 0.3333, 0.385], ["Ga", 0.8333, 0.6667, 0.385], ["Ga", 0.8333, 0.1667, 0.385], ["N", 0.1667, 0.6667, 0.371], ["N", 0.3333, 1.0, 0.371], ["N", 0.1667, 0.1667, 0.371], ["N", 0.3333, 0.5, 0.371], ["N", 0.5, 0.8333, 0.371], ["N", 0.5, 0.3333, 0.371], ["N", 0.6667, 0.6667, 0.371], ["N", 0.8333, 1.0, 0.371], ["N", 0.6667, 0.1667, 0.371], ["N", 0.8333, 0.5, 0.371], ["N", 0.0, 0.8333, 0.371], ["N", 1.0, 0.3333, 0.371], ["H", 0.3333, 1.0, 0.3488], ["H", 0.1667, 0.1667, 0.3488], ["H", 0.3333, 0.5, 0.3488], ["H", 0.5, 0.8333, 0.3488], ["H", 0.6667, 0.6667, 0.3488], ["H", 0.6667, 0.1667, 0.3488], ["H", 0.8333, 0.5, 0.3488], ["H", 0.0, 0.8333, 0.3488], ["H", 1.0, 0.3333, 0.3488], ["Ga", 0.0034, 0.4973, 0.9983], ["Ga", 0.172, 0.835, 0.0006], ["Ga", 0.0099, 0.0004, 0.9984], ["Ga", 0.174, 0.3333, 0.998], ["Ga", 0.3412, 0.6657, 0.997], ["Ga", 0.3373, 0.1659, 0.9998], ["Ga", 0.5069, 0.5026, 0.9998], ["Ga", 0.6738, 0.8328, 0.9996], ["Ga", 0.5077, 0.0016, 0.0003], ["Ga", 0.6717, 0.3326, 0.0027], ["Ga", 0.8386, 0.6664, 0.0046], ["Ga", 0.8416, 0.1673, 0.004], ["N", 0.1724, 0.6659, 0.0121], ["N", 0.3411, 0.9999, 0.0142], ["N", 0.1717, 0.1683, 0.014], ["N", 0.3392, 0.5004, 0.0129], ["N", 0.5061, 0.8332, 0.0126], ["N", 0.504, 0.3343, 0.0132], ["N", 0.6695, 0.6672, 0.0155], ["N", 0.8408, 0.9975, 0.0133], ["N", 0.6715, 0.1657, 0.0158], ["N", 0.8394, 0.498, 0.015], ["N", 0.0061, 0.8344, 0.0149], ["N", 0.0093, 0.3362, 0.0141], ["Ga", 0.1676, 0.6664, 0.0555], ["Ga", 0.3345, 0.0002, 0.0566], ["Ga", 0.167, 0.1673, 0.0561], ["Ga", 0.3337, 0.5001, 0.0557], ["Ga", 0.5003, 0.8328, 0.0558], ["Ga", 0.4998, 0.3335, 0.0564], ["Ga", 0.666, 0.6666, 0.0573], ["Ga", 0.8345, 0.9985, 0.0565], ["Ga", 0.6665, 0.1659, 0.0576], ["Ga", 0.8348, 0.4994, 0.0573], ["Ga", 0.0016, 0.8348, 0.0571], ["Ga", 0.0026, 0.3351, 0.0565], ["N", 0.0, 0.5, 0.0705], ["N", 0.1667, 0.8333, 0.0705], ["N", 0.0, 0.0, 0.0705], ["N", 0.1667, 0.3333, 0.0705], ["N", 0.3333, 0.6667, 0.0705], ["N", 0.3333, 0.1667, 0.0705], ["N", 0.5, 0.5, 0.0705], ["N", 0.6667, 0.8333, 0.0705], ["N", 0.5, 0.0, 0.0705], ["N", 0.6667, 0.3333, 0.0705], ["N", 0.8333, 0.6667, 0.0705], ["N", 0.8333, 0.1667, 0.0705], ["Ga", 0.0, 0.5, 0.1132], ["Ga", 0.1667, 0.8333, 0.1132], ["Ga", 0.0, 0.0, 0.1132], ["Ga", 0.1667, 0.3333, 0.1132], ["Ga", 0.3333, 0.6667, 0.1132], ["Ga", 0.3333, 0.1667, 0.1132], ["Ga", 0.5, 0.5, 0.1132], ["Ga", 0.6667, 0.8333, 0.1132], ["Ga", 0.5, 0.0, 0.1132], ["Ga", 0.6667, 0.3333, 0.1132], ["Ga", 0.8333, 0.6667, 0.1132], ["Ga", 0.8333, 0.1667, 0.1132], ["N", 0.1667, 0.6667, 0.1271], ["N", 0.3333, 1.0, 0.1271], ["N", 0.1667, 0.1667, 0.1271], ["N", 0.3333, 0.5, 0.1271], ["N", 0.5, 0.8333, 0.1271], ["N", 0.5, 0.3333, 0.1271], ["N", 0.6667, 0.6667, 0.1271], ["N", 0.8333, 1.0, 0.1271], ["N", 0.6667, 0.1667, 0.1271], ["N", 0.8333, 0.5, 0.1271], ["N", 0.0, 0.8333, 0.1271], ["N", 1.0, 0.3333, 0.1271], ["Ga", 0.1667, 0.6667, 0.1698], ["Ga", 0.3333, 1.0, 0.1698], ["Ga", 0.1667, 0.1667, 0.1698], ["Ga", 0.3333, 0.5, 0.1698], ["Ga", 0.5, 0.8333, 0.1698], ["Ga", 0.5, 0.3333, 0.1698], ["Ga", 0.6667, 0.6667, 0.1698], ["Ga", 0.8333, 1.0, 0.1698], ["Ga", 0.6667, 0.1667, 0.1698], ["Ga", 0.8333, 0.5, 0.1698], ["Ga", 0.0, 0.8333, 0.1698], ["Ga", 1.0, 0.3333, 0.1698], ["N", 0.0, 0.5, 0.1837], ["N", 0.1667, 0.8333, 0.1837], ["N", 0.0, 0.0, 0.1837], ["N", 0.1667, 0.3333, 0.1837], ["N", 0.3333, 0.6667, 0.1837], ["N", 0.3333, 0.1667, 0.1837], ["N", 0.5, 0.5, 0.1837], ["N", 0.6667, 0.8333, 0.1837], ["N", 0.5, 0.0, 0.1837], ["N", 0.6667, 0.3333, 0.1837], ["N", 0.8333, 0.6667, 0.1837], ["N", 0.8333, 0.1667, 0.1837], ["Ga", 0.0, 0.5, 0.2263], ["Ga", 0.1667, 0.8333, 0.2263], ["Ga", 0.0, 0.0, 0.2263], ["Ga", 0.1667, 0.3333, 0.2263], ["Ga", 0.3333, 0.6667, 0.2263], ["Ga", 0.3333, 0.1667, 0.2263], ["Ga", 0.5, 0.5, 0.2263], ["Ga", 0.6667, 0.8333, 0.2263], ["Ga", 0.5, 0.0, 0.2263], ["Ga", 0.6667, 0.3333, 0.2263], ["Ga", 0.8333, 0.6667, 0.2263], ["Ga", 0.8333, 0.1667, 0.2263], ["N", 0.1667, 0.6667, 0.2403], ["N", 0.3333, 1.0, 0.2403], ["N", 0.1667, 0.1667, 0.2403], ["N", 0.3333, 0.5, 0.2403], ["N", 0.5, 0.8333, 0.2403], ["N", 0.5, 0.3333, 0.2403], ["N", 0.6667, 0.6667, 0.2403], ["N", 0.8333, 1.0, 0.2403], ["N", 0.6667, 0.1667, 0.2403], ["N", 0.8333, 0.5, 0.2403], ["N", 0.0, 0.8333, 0.2403], ["N", 1.0, 0.3333, 0.2403], ["H", 0.3333, 1.0, 0.2625], ["H", 0.1667, 0.1667, 0.2625], ["H", 0.3333, 0.5, 0.2625], ["H", 0.5, 0.8333, 0.2625], ["H", 0.6667, 0.6667, 0.2625], ["H", 0.6667, 0.1667, 0.2625], ["H", 0.8333, 0.5, 0.2625], ["H", 0.0, 0.8333, 0.2625], ["H", 1.0, 0.3333, 0.2625], ["O", 0.3386, 0.8658, 0.7242], ["O", 0.7468, 0.4352, 0.889], ["Dy", 0.244, 0.226, 0.8015], ["Dy", 0.4617, 0.8317, 0.6806], ["O", 0.6319, 0.0298, 0.6987], ["Dy", 0.1801, 0.6806, 0.933], ["O", 0.2011, 0.0076, 0.912], ["O", 0.8973, 0.264, 0.7642], ["O", 0.1216, 0.7345, 0.7601], ["O", 0.6763, 0.3187, 0.8201], ["O", 0.8764, 0.6351, 0.7296], ["Dy", 0.6446, 0.6528, 0.6776], ["O", 0.909, 0.5949, 0.8371], ["O", 0.9761, 0.4839, 0.6555], ["O", 0.8272, 0.6553, 0.6547], ["O", 0.1811, 0.3414, 0.9579], ["O", 0.1885, 0.3392, 0.6529], ["O", 0.2701, 0.4027, 0.7767], ["O", 0.7415, 0.2074, 0.917], ["Dy", 0.502, 0.1238, 0.8062], ["O", 0.1329, 0.6127, 0.7117], ["O", 0.7336, 0.6512, 0.9163], ["O", 0.1747, 0.8553, 0.9601], ["O", 0.3988, 0.2892, 0.8368], ["O", 0.258, 0.7071, 0.8464], ["Dy", 0.3655, 0.3396, 0.6796], ["O", 0.0903, 0.4623, 0.8185], ["Dy", 0.7112, 0.5248, 0.8108], ["Dy", 0.5856, 0.743, 0.8588], ["Dy", 0.8527, 0.667, 0.8757], ["O", 0.5831, 0.4903, 0.7709], ["O", 0.6259, 0.0328, 0.7914], ["O", 0.355, 0.8454, 0.9099], ["Dy", 0.538, 0.1599, 0.6835], ["Si", 0.2323, 0.713, 0.7382], ["O", 0.3549, 0.1765, 0.6496], ["O", 0.5497, 0.7741, 0.8106], ["O", 0.0795, 0.8958, 0.7122], ["Dy", 0.9842, 0.9068, 0.8204], ["Dy", 0.3536, 0.4925, 0.9255], ["O", 0.4392, 0.6408, 0.6997], ["O", 0.8345, 0.1762, 0.9639], ["Si", 0.4423, 0.4287, 0.8562], ["Dy", 0.3013, 0.6038, 0.8082], ["O", 0.4741, 0.9987, 0.6514], ["Dy", 0.2004, 0.5048, 0.6799], ["Dy", 0.8832, 0.3455, 0.8049], ["O", 0.4984, 0.676, 0.9025], ["O", 0.8209, 0.8291, 0.8546], ["Dy", 0.1935, 0.1378, 0.877], ["Si", 0.8266, 0.3426, 0.6646], ["Dy", 0.8698, 0.0731, 0.8595], ["Si", 0.6729, 0.9134, 0.7945], ["Si", 0.1855, 0.0041, 0.9468], ["Si", 0.9498, 0.6608, 0.7616], ["Dy", 0.9888, 0.6794, 0.6861], ["Dy", 0.2654, 0.0149, 0.7426], ["Dy", 0.8211, 0.497, 0.9318], ["O", 0.7032, 0.8899, 0.7607], ["Dy", 0.2897, 0.8902, 0.8695], ["O", 0.9945, 0.4963, 0.9579], ["Dy", 0.0786, 0.2651, 0.7462], ["O", 0.5615, 0.029, 0.9599], ["O", 0.6844, 0.8091, 0.9585], ["O", 0.5518, 0.4632, 0.7089], ["O", 0.1515, 0.4815, 0.9064], ["O", 0.6839, 0.3266, 0.6496], ["O", 0.2425, 0.38, 0.714], ["O", 0.5689, 0.1891, 0.7467], ["O", 0.7852, 0.3389, 0.6986], ["O", 0.861, 0.5065, 0.7762], ["O", 0.1389, 0.8229, 0.653], ["Dy", 0.5483, 0.8683, 0.9226], ["O", 0.3445, 0.1461, 0.7043], ["O", 0.1216, 0.9232, 0.8549], ["O", 0.6826, 0.3106, 0.9623], ["O", 0.6417, 0.8359, 0.6525], ["O", 0.8084, 0.6465, 0.9654], ["O", 0.8197, 0.9843, 0.8122], ["O", 0.6611, 0.9525, 0.8798], ["O", 0.082, 0.1295, 0.8346], ["O", 0.4968, 0.4925, 0.6485], ["O", 0.3232, 0.1375, 0.9608], ["O", 0.4725, 0.0693, 0.8519], ["Si", 0.6969, 0.1781, 0.9507], ["O", 0.3799, 0.5225, 0.8429], ["Dy", 0.9003, 0.9047, 0.74], ["Dy", 0.7105, 0.0967, 0.7433], ["O", 0.3745, 0.3654, 0.8883], ["O", 0.3086, 0.6722, 0.6501], ["O", 0.5356, 0.5324, 0.9587], ["O", 0.3108, 0.6533, 0.7582], ["O", 0.0442, 0.0008, 0.9593], ["Dy", 0.8223, 0.018, 0.6775], ["Dy", 0.1651, 0.0105, 0.6717], ["Dy", 0.6725, 0.2365, 0.8708], ["O", 0.0151, 0.6446, 0.9009], ["O", 0.9147, 0.7669, 0.7799], ["O", 0.8396, 0.2092, 0.6523], ["O", 0.9933, 0.0188, 0.6514], ["O", 0.6123, 0.543, 0.8534], ["O", 0.9116, 0.1009, 0.72], ["Dy", 0.6759, 0.4138, 0.7388], ["O", 0.0979, 0.0884, 0.7625], ["Si", 0.6887, 0.6684, 0.9484], ["O", 0.8689, 0.2713, 0.8533], ["Dy", 0.0066, 0.2833, 0.9288], ["Dy", 0.0615, 0.5273, 0.8622], ["Dy", 0.4304, 0.5331, 0.7426], ["O", 0.0218, 0.1543, 0.8954], ["O", 0.3533, 0.6698, 0.9569], ["O", 0.3038, 0.0707, 0.7888], ["O", 0.786, 0.8319, 0.7015]]}, "structure_after_r2scan": {"lattice_angstrom": [[9.567, 5.524, 0.0], [-9.567, 5.524, 0.0], [0.0, 0.0, 45.898]], "sites_fractional": [["Ga", 0.9985, 0.5021, 0.6112], ["Ga", 0.1617, 0.8322, 0.6129], ["Ga", 0.9954, 0.0028, 0.6118], ["Ga", 0.1692, 0.3339, 0.613], ["Ga", 0.3289, 0.6669, 0.6112], ["Ga", 0.3337, 0.1689, 0.6098], ["Ga", 0.4973, 0.5006, 0.61], ["Ga", 0.6586, 0.8332, 0.6125], ["Ga", 0.4926, 0.9999, 0.6123], ["Ga", 0.6629, 0.3338, 0.6094], ["Ga", 0.8309, 0.6674, 0.6143], ["Ga", 0.8312, 0.1728, 0.6106], ["N", 0.1612, 0.6674, 0.5977], ["N", 0.3268, 0.9974, 0.5973], ["N", 0.164, 0.1673, 0.5973], ["N", 0.3306, 0.5015, 0.597], ["N", 0.4952, 0.8346, 0.5975], ["N", 0.4997, 0.335, 0.596], ["N", 0.6674, 0.6707, 0.5982], ["N", 0.8275, 0.0027, 0.5986], ["N", 0.6621, 0.1653, 0.5971], ["N", 0.8325, 0.5025, 0.5979], ["N", 0.9953, 0.8341, 0.5986], ["N", 0.0017, 0.3367, 0.5982], ["Ga", 0.166, 0.6672, 0.555], ["Ga", 0.3323, 0.999, 0.555], ["Ga", 0.1662, 0.167, 0.555], ["Ga", 0.3326, 0.5, 0.5549], ["Ga", 0.4996, 0.8337, 0.5552], ["Ga", 0.4999, 0.3335, 0.5541], ["Ga", 0.6677, 0.6677, 0.5555], ["Ga", 0.8323, 1.0, 0.5553], ["Ga", 0.6655, 0.1656, 0.5547], ["Ga", 0.8337, 0.5014, 0.5551], ["Ga", 0.9993, 0.8331, 0.5558], ["Ga", 0.0012, 0.3342, 0.5551], ["N", 0.0, 0.5, 0.5408], ["N", 0.1667, 0.8333, 0.5408], ["N", 0.0, 0.0, 0.5408], ["N", 0.1667, 0.3333, 0.5408], ["N", 0.3333, 0.6667, 0.5408], ["N", 0.3333, 0.1667, 0.5408], ["N", 0.5, 0.5, 0.5408], ["N", 0.6667, 0.8333, 0.5408], ["N", 0.5, 0.0, 0.5408], ["N", 0.6667, 0.3333, 0.5408], ["N", 0.8333, 0.6667, 0.5408], ["N", 0.8333, 0.1667, 0.5408], ["Ga", 0.0, 0.5, 0.4981], ["Ga", 0.1667, 0.8333, 0.4981], ["Ga", 0.0, 0.0, 0.4981], ["Ga", 0.1667, 0.3333, 0.4981], ["Ga", 0.3333, 0.6667, 0.4981], ["Ga", 0.3333, 0.1667, 0.4981], ["Ga", 0.5, 0.5, 0.4981], ["Ga", 0.6667, 0.8333, 0.4981], ["Ga", 0.5, 0.0, 0.4981], ["Ga", 0.6667, 0.3333, 0.4981], ["Ga", 0.8333, 0.6667, 0.4981], ["Ga", 0.8333, 0.1667, 0.4981], ["N", 0.1667, 0.6667, 0.4842], ["N", 0.3333, 1.0, 0.4842], ["N", 0.1667, 0.1667, 0.4842], ["N", 0.3333, 0.5, 0.4842], ["N", 0.5, 0.8333, 0.4842], ["N", 0.5, 0.3333, 0.4842], ["N", 0.6667, 0.6667, 0.4842], ["N", 0.8333, 1.0, 0.4842], ["N", 0.6667, 0.1667, 0.4842], ["N", 0.8333, 0.5, 0.4842], ["N", 0.0, 0.8333, 0.4842], ["N", 1.0, 0.3333, 0.4842], ["Ga", 0.1667, 0.6667, 0.4415], ["Ga", 0.3333, 1.0, 0.4415], ["Ga", 0.1667, 0.1667, 0.4415], ["Ga", 0.3333, 0.5, 0.4415], ["Ga", 0.5, 0.8333, 0.4415], ["Ga", 0.5, 0.3333, 0.4415], ["Ga", 0.6667, 0.6667, 0.4415], ["Ga", 0.8333, 1.0, 0.4415], ["Ga", 0.6667, 0.1667, 0.4415], ["Ga", 0.8333, 0.5, 0.4415], ["Ga", 0.0, 0.8333, 0.4415], ["Ga", 1.0, 0.3333, 0.4415], ["N", 0.0, 0.5, 0.4276], ["N", 0.1667, 0.8333, 0.4276], ["N", 0.0, 0.0, 0.4276], ["N", 0.1667, 0.3333, 0.4276], ["N", 0.3333, 0.6667, 0.4276], ["N", 0.3333, 0.1667, 0.4276], ["N", 0.5, 0.5, 0.4276], ["N", 0.6667, 0.8333, 0.4276], ["N", 0.5, 0.0, 0.4276], ["N", 0.6667, 0.3333, 0.4276], ["N", 0.8333, 0.6667, 0.4276], ["N", 0.8333, 0.1667, 0.4276], ["Ga", 0.0, 0.5, 0.385], ["Ga", 0.1667, 0.8333, 0.385], ["Ga", 0.0, 0.0, 0.385], ["Ga", 0.1667, 0.3333, 0.385], ["Ga", 0.3333, 0.6667, 0.385], ["Ga", 0.3333, 0.1667, 0.385], ["Ga", 0.5, 0.5, 0.385], ["Ga", 0.6667, 0.8333, 0.385], ["Ga", 0.5, 0.0, 0.385], ["Ga", 0.6667, 0.3333, 0.385], ["Ga", 0.8333, 0.6667, 0.385], ["Ga", 0.8333, 0.1667, 0.385], ["N", 0.1667, 0.6667, 0.371], ["N", 0.3333, 1.0, 0.371], ["N", 0.1667, 0.1667, 0.371], ["N", 0.3333, 0.5, 0.371], ["N", 0.5, 0.8333, 0.371], ["N", 0.5, 0.3333, 0.371], ["N", 0.6667, 0.6667, 0.371], ["N", 0.8333, 1.0, 0.371], ["N", 0.6667, 0.1667, 0.371], ["N", 0.8333, 0.5, 0.371], ["N", 0.0, 0.8333, 0.371], ["N", 1.0, 0.3333, 0.371], ["H", 0.3333, 1.0, 0.3488], ["H", 0.1667, 0.1667, 0.3488], ["H", 0.3333, 0.5, 0.3488], ["H", 0.5, 0.8333, 0.3488], ["H", 0.6667, 0.6667, 0.3488], ["H", 0.6667, 0.1667, 0.3488], ["H", 0.8333, 0.5, 0.3488], ["H", 0.0, 0.8333, 0.3488], ["H", 1.0, 0.3333, 0.3488], ["Ga", 0.0019, 0.4998, 0.9983], ["Ga", 0.1698, 0.8355, 0.0006], ["Ga", 0.0077, 0.0012, 0.9983], ["Ga", 0.172, 0.3333, 0.9986], ["Ga", 0.3389, 0.6659, 0.997], ["Ga", 0.3341, 0.1652, 0.9993], ["Ga", 0.5072, 0.5048, 0.9989], ["Ga", 0.6708, 0.834, 0.9987], ["Ga", 0.5029, 0.9992, 0.0005], ["Ga", 0.6661, 0.3297, 0.0024], ["Ga", 0.8366, 0.6703, 0.0043], ["Ga", 0.8356, 0.1681, 0.0016], ["N", 0.1703, 0.6665, 0.0123], ["N", 0.3383, 0.0003, 0.0143], ["N", 0.1697, 0.1682, 0.0141], ["N", 0.3389, 0.5009, 0.0128], ["N", 0.5041, 0.8327, 0.0129], ["N", 0.5009, 0.3349, 0.0129], ["N", 0.6674, 0.6694, 0.0152], ["N", 0.8382, 0.0003, 0.0123], ["N", 0.6683, 0.1654, 0.0155], ["N", 0.8349, 0.4986, 0.0139], ["N", 0.0048, 0.8358, 0.0151], ["N", 0.0043, 0.3353, 0.0132], ["Ga", 0.1675, 0.6666, 0.0556], ["Ga", 0.3342, 0.0003, 0.0566], ["Ga", 0.1669, 0.1671, 0.0561], ["Ga", 0.334, 0.5002, 0.0556], ["Ga", 0.5002, 0.8327, 0.0558], ["Ga", 0.4991, 0.3336, 0.0562], ["Ga", 0.6655, 0.667, 0.0571], ["Ga", 0.8342, 0.9993, 0.0558], ["Ga", 0.6665, 0.1659, 0.0574], ["Ga", 0.8343, 0.4995, 0.0568], ["Ga", 0.0016, 0.835, 0.0571], ["Ga", 0.0014, 0.3342, 0.0561], ["N", 0.0, 0.5, 0.0705], ["N", 0.1667, 0.8333, 0.0705], ["N", 0.0, 0.0, 0.0705], ["N", 0.1667, 0.3333, 0.0705], ["N", 0.3333, 0.6667, 0.0705], ["N", 0.3333, 0.1667, 0.0705], ["N", 0.5, 0.5, 0.0705], ["N", 0.6667, 0.8333, 0.0705], ["N", 0.5, 0.0, 0.0705], ["N", 0.6667, 0.3333, 0.0705], ["N", 0.8333, 0.6667, 0.0705], ["N", 0.8333, 0.1667, 0.0705], ["Ga", 0.0, 0.5, 0.1132], ["Ga", 0.1667, 0.8333, 0.1132], ["Ga", 0.0, 0.0, 0.1132], ["Ga", 0.1667, 0.3333, 0.1132], ["Ga", 0.3333, 0.6667, 0.1132], ["Ga", 0.3333, 0.1667, 0.1132], ["Ga", 0.5, 0.5, 0.1132], ["Ga", 0.6667, 0.8333, 0.1132], ["Ga", 0.5, 0.0, 0.1132], ["Ga", 0.6667, 0.3333, 0.1132], ["Ga", 0.8333, 0.6667, 0.1132], ["Ga", 0.8333, 0.1667, 0.1132], ["N", 0.1667, 0.6667, 0.1271], ["N", 0.3333, 1.0, 0.1271], ["N", 0.1667, 0.1667, 0.1271], ["N", 0.3333, 0.5, 0.1271], ["N", 0.5, 0.8333, 0.1271], ["N", 0.5, 0.3333, 0.1271], ["N", 0.6667, 0.6667, 0.1271], ["N", 0.8333, 1.0, 0.1271], ["N", 0.6667, 0.1667, 0.1271], ["N", 0.8333, 0.5, 0.1271], ["N", 0.0, 0.8333, 0.1271], ["N", 1.0, 0.3333, 0.1271], ["Ga", 0.1667, 0.6667, 0.1698], ["Ga", 0.3333, 1.0, 0.1698], ["Ga", 0.1667, 0.1667, 0.1698], ["Ga", 0.3333, 0.5, 0.1698], ["Ga", 0.5, 0.8333, 0.1698], ["Ga", 0.5, 0.3333, 0.1698], ["Ga", 0.6667, 0.6667, 0.1698], ["Ga", 0.8333, 1.0, 0.1698], ["Ga", 0.6667, 0.1667, 0.1698], ["Ga", 0.8333, 0.5, 0.1698], ["Ga", 0.0, 0.8333, 0.1698], ["Ga", 1.0, 0.3333, 0.1698], ["N", 0.0, 0.5, 0.1837], ["N", 0.1667, 0.8333, 0.1837], ["N", 0.0, 0.0, 0.1837], ["N", 0.1667, 0.3333, 0.1837], ["N", 0.3333, 0.6667, 0.1837], ["N", 0.3333, 0.1667, 0.1837], ["N", 0.5, 0.5, 0.1837], ["N", 0.6667, 0.8333, 0.1837], ["N", 0.5, 0.0, 0.1837], ["N", 0.6667, 0.3333, 0.1837], ["N", 0.8333, 0.6667, 0.1837], ["N", 0.8333, 0.1667, 0.1837], ["Ga", 0.0, 0.5, 0.2263], ["Ga", 0.1667, 0.8333, 0.2263], ["Ga", 0.0, 0.0, 0.2263], ["Ga", 0.1667, 0.3333, 0.2263], ["Ga", 0.3333, 0.6667, 0.2263], ["Ga", 0.3333, 0.1667, 0.2263], ["Ga", 0.5, 0.5, 0.2263], ["Ga", 0.6667, 0.8333, 0.2263], ["Ga", 0.5, 0.0, 0.2263], ["Ga", 0.6667, 0.3333, 0.2263], ["Ga", 0.8333, 0.6667, 0.2263], ["Ga", 0.8333, 0.1667, 0.2263], ["N", 0.1667, 0.6667, 0.2403], ["N", 0.3333, 1.0, 0.2403], ["N", 0.1667, 0.1667, 0.2403], ["N", 0.3333, 0.5, 0.2403], ["N", 0.5, 0.8333, 0.2403], ["N", 0.5, 0.3333, 0.2403], ["N", 0.6667, 0.6667, 0.2403], ["N", 0.8333, 1.0, 0.2403], ["N", 0.6667, 0.1667, 0.2403], ["N", 0.8333, 0.5, 0.2403], ["N", 0.0, 0.8333, 0.2403], ["N", 1.0, 0.3333, 0.2403], ["H", 0.3333, 1.0, 0.2625], ["H", 0.1667, 0.1667, 0.2625], ["H", 0.3333, 0.5, 0.2625], ["H", 0.5, 0.8333, 0.2625], ["H", 0.6667, 0.6667, 0.2625], ["H", 0.6667, 0.1667, 0.2625], ["H", 0.8333, 0.5, 0.2625], ["H", 0.0, 0.8333, 0.2625], ["H", 1.0, 0.3333, 0.2625], ["O", 0.3398, 0.8549, 0.7245], ["O", 0.8265, 0.4636, 0.8941], ["Dy", 0.2235, 0.2223, 0.8036], ["Dy", 0.4636, 0.8295, 0.6806], ["O", 0.6338, 0.0268, 0.699], ["Dy", 0.1868, 0.6886, 0.9319], ["O", 0.1892, 0.9986, 0.9119], ["O", 0.8763, 0.27, 0.7651], ["O", 0.1178, 0.7282, 0.7604], ["O", 0.6524, 0.3146, 0.8182], ["O", 0.8743, 0.6332, 0.7289], ["Dy", 0.6459, 0.6497, 0.6792], ["O", 0.8951, 0.5563, 0.8379], ["O", 0.9759, 0.4863, 0.6551], ["O", 0.8273, 0.6565, 0.655], ["O", 0.1763, 0.3407, 0.9587], ["O", 0.1877, 0.3408, 0.6528], ["O", 0.2633, 0.397, 0.7774], ["O", 0.6814, 0.1734, 0.9136], ["Dy", 0.4797, 0.1121, 0.8112], ["O", 0.1273, 0.6072, 0.712], ["O", 0.7451, 0.6607, 0.9146], ["O", 0.1708, 0.8535, 0.9602], ["O", 0.3528, 0.2458, 0.8423], ["O", 0.2469, 0.7009, 0.8447], ["Dy", 0.363, 0.3389, 0.68], ["O", 0.0832, 0.4366, 0.8212], ["Dy", 0.707, 0.5388, 0.8125], ["Dy", 0.5844, 0.725, 0.858], ["Dy", 0.8884, 0.6856, 0.8743], ["O", 0.5795, 0.4913, 0.7711], ["O", 0.5899, 0.0153, 0.7902], ["O", 0.3604, 0.8456, 0.9081], ["Dy", 0.5447, 0.1631, 0.6851], ["Si", 0.2265, 0.7044, 0.7388], ["O", 0.3462, 0.1754, 0.6494], ["O", 0.5282, 0.762, 0.8114], ["O", 0.0861, 0.9054, 0.7149], ["Dy", 0.9535, 0.917, 0.8173], ["Dy", 0.3503, 0.493, 0.9264], ["O", 0.4319, 0.6302, 0.6995], ["O", 0.8168, 0.1807, 0.9611], ["Si", 0.4225, 0.3975, 0.8589], ["Dy", 0.2917, 0.5912, 0.8095], ["O", 0.4763, 0.9991, 0.652], ["Dy", 0.2031, 0.5038, 0.6811], ["Dy", 0.875, 0.3635, 0.807], ["O", 0.4969, 0.6698, 0.9028], ["O", 0.7769, 0.7388, 0.8396], ["Dy", 0.1664, 0.1262, 0.8781], ["Si", 0.8277, 0.3439, 0.6645], ["Dy", 0.8569, 0.0987, 0.8609], ["Si", 0.6482, 0.9065, 0.7966], ["Si", 0.1799, 0.0008, 0.9467], ["Si", 0.9473, 0.6648, 0.7611], ["Dy", 0.9884, 0.6765, 0.6861], ["Dy", 0.2969, 0.0212, 0.7411], ["Dy", 0.8087, 0.4982, 0.9372], ["O", 0.7058, 0.8945, 0.7645], ["Dy", 0.2652, 0.876, 0.8704], ["O", 0.9899, 0.5014, 0.9577], ["Dy", 0.0624, 0.2704, 0.7495], ["O", 0.5452, 0.0186, 0.9605], ["O", 0.6798, 0.8145, 0.9571], ["O", 0.5514, 0.459, 0.7095], ["O", 0.1514, 0.4868, 0.9081], ["O", 0.6838, 0.3264, 0.6497], ["O", 0.2334, 0.3705, 0.7155], ["O", 0.5538, 0.1773, 0.7386], ["O", 0.7888, 0.3414, 0.6984], ["O", 0.8527, 0.5149, 0.7772], ["O", 0.1389, 0.8236, 0.6536], ["Dy", 0.5552, 0.874, 0.9201], ["O", 0.3439, 0.1472, 0.7031], ["O", 0.0725, 0.901, 0.8552], ["O", 0.6629, 0.3035, 0.9613], ["O", 0.6423, 0.8332, 0.6531], ["O", 0.8162, 0.6697, 0.9648], ["O", 0.7808, 0.9757, 0.819], ["O", 0.6772, 0.9238, 0.8802], ["O", 0.0542, 0.127, 0.8376], ["O", 0.4989, 0.4936, 0.6491], ["O", 0.3186, 0.1354, 0.9603], ["O", 0.4668, 0.0715, 0.8563], ["Si", 0.6695, 0.1671, 0.9481], ["O", 0.39, 0.5069, 0.8414], ["Dy", 0.9024, 0.912, 0.7413], ["Dy", 0.7014, 0.09, 0.7445], ["O", 0.3469, 0.3514, 0.8908], ["O", 0.3083, 0.6705, 0.6504], ["O", 0.5445, 0.5367, 0.9575], ["O", 0.3007, 0.6408, 0.7588], ["O", 0.0401, 0.9999, 0.9593], ["Dy", 0.8215, 0.0191, 0.6787], ["Dy", 0.1618, 0.0097, 0.6728], ["Dy", 0.6592, 0.285, 0.8695], ["O", 0.0758, 0.6951, 0.893], ["O", 0.9178, 0.7754, 0.7786], ["O", 0.8396, 0.2098, 0.6522], ["O", 0.9898, 0.0164, 0.6518], ["O", 0.5926, 0.4711, 0.8592], ["O", 0.9094, 0.1046, 0.7216], ["Dy", 0.6734, 0.4122, 0.7403], ["O", 0.048, 0.0886, 0.7731], ["Si", 0.6925, 0.6799, 0.9462], ["O", 0.8399, 0.2781, 0.8537], ["Dy", 0.0054, 0.2952, 0.9309], ["Dy", 0.0532, 0.5154, 0.8645], ["Dy", 0.4214, 0.5226, 0.7435], ["O", 0.0069, 0.1636, 0.8971], ["O", 0.3494, 0.6668, 0.9572], ["O", 0.305, 0.0906, 0.7859], ["O", 0.781, 0.8338, 0.7031]]}, "definitions": "The barrier for holes is the channel's valence edge less the insulator's, and that for electrons is the insulator's conduction edge less the channel's. By our own rule, the glass's valence edge passes over one filled level for every 20 anions, which in oxides usually puts it 0.2 to 0.7 eV under the highest, and with nitrogen can put it further. Its conduction edge passes over up to as many empty levels that are spread over fewer than ten atoms.", "run_times": ["r²SCAN and HSE06 on the channel's crystal in our DFT code (4 atoms): 11 s on 16 vCPUs (Intel Xeon).", "melt, quench and vibrations of the glass with PET-MAD, 6 runs (104 atoms): 2,718 to 3,386 s each on 4 vCPUs (AMD EPYC).", "r²SCAN relaxation of the glass in our DFT code, 6 runs (104 atoms): 102 to 587 s each on 16 vCPUs (AMD EPYC, Intel Xeon).", "levels of the glass in our DFT code, once with HSE06 and twice with dielectric-dependent PBE0, 6 runs (104 atoms): 257 to 673 s each on 16 vCPUs (AMD EPYC, Intel Xeon).", "melt and quench of the insulator on the channel with PET-MAD, 10 runs (281 atoms): 924 to 1,622 s each on 16 vCPUs (AMD EPYC, Intel Xeon).", "r²SCAN relaxation of the stack in our DFT code, 10 runs (371 atoms): 361 to 943 s each on 16 vCPUs (AMD EPYC, Intel Xeon)."]}